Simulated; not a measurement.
{"formula": "Mn4AuZnN2", "space_group": "Amm2", "property": "magnetic moments under pressure", "method": {"name": "r²SCAN, from cells of slightly less and more volume with the shape and atoms relaxed, at 0 K", "program": "dft", "known_error": "In our tests of r²SCAN on three strongly magnetic metals, the net moment's fall with pressure was within 12% of the measured one in two of them, but three times too small in YFe₂, and in 29 crystals whose d ln m/d ln V was 1 or more, another meta-GGA found no magnetic order in half, and typically differed by a factor of two in the rest."}, "notes": ["r²SCAN can give V, Cr or Mn moments that are too large, or that the real metal lacks, and may then make it far too soft. In one test, on ten metals in which a third or more of the atoms were of those elements and had at least 1 μB, three bulk moduli were 24 to 43% below the measured ones, and the rest within 18%.", "The values leave out spin–orbit coupling.", "The remaining notes are on the crystal's structure and ground state.", "r²SCAN can give a metal moments that are too large, or that the real one lacks, and can choose the wrong order.", "r²SCAN's large moments on Mn made several metals' volumes over 5% too large in our tests."], "structure": {"cell": {"a": 13.317, "b": 3.02, "c": 4.915}, "sites": [["Mn", "4c", 0.1684, 0, 0], ["Mn", "4c", 0.3404, 0, 0.3298], ["Au", "2a", 0, 0, 0.3381], ["Zn", "2b", 0.5, 0, 0.9848], ["N", "4c", 0.2542, 0, 0.6612]], "relaxed_in": "r²SCAN", "starting_structure": "a calculated one from the Open Quantum Materials Database"}, "values": {"log_moment_slope_with_log_volume": 0.71, "hydrostatic_bulk_modulus_GPa": 115}, "ground_state": {"method": "r²SCAN", "program": "dft", "energy_above_hull_meV_per_atom": 64, "magnetic_order": "antiferromagnetic"}, "notes_on_the_results": {"notes": ["With 2% less and more volume (steps of 0.02 in ln V), and the shape and atoms relaxed, in the same magnetic order, the pressure changes by +2.42 and −2.17 GPa, which is a bulk modulus of 115 GPa. Each 1% of volume changes a by 0.33%, b by 0.34% and c by 0.33%.", "The integral of the spin density's size, which is 1.95 μB per atom, changes by −1.44% when squeezed and by +1.39% when stretched, so d ln m/d ln V is 0.71.", "The remaining notes are on the crystal's structure and ground state.", "The crystal's relaxation began in space group P-6m2 with 8 atoms in the primitive cell, and didn't keep that symmetry."]}, "run_times": {"this_property": ["r²SCAN relaxation in a fixed cell, 8 runs (16 atoms, 468 k-points, spin-polarised): from 50 s to 2.4 min (both of those: 4 steps) on 16 vCPUs, summing to 11 min."]}}